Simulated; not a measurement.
{"formula": "Sc3Ru3AlGe2", "space_group": "P-62m", "property": "electric field gradients and quadrupole couplings", "method": {"name": "r²SCAN", "program": "dft", "known_error": "In our tests on 74 crystals, 83 quadrupole couplings of various elements lay typically 10% from the measured ones, and within 25% four times in five, though small ones can be far off."}, "notes": ["The gradients are for atoms at rest. Vzz is the tensor's principal value of largest size. A coupling is the size of eQVzz/h, for the isotope's tabulated quadrupole moment Q (Stone, IAEA, INDC(NDS)-0833, 2021)."], "caution": "Some of these results are doubtful; see the notes after them.", "structure": {"cell": {"a": 7.021, "c": 3.381}, "sites": [["Sc", "3f", 0.3966, 0, 0], ["Ru", "3g", 0.7405, 0, 0.5], ["Al", "1a", 0, 0, 0], ["Ge", "2d", "1/3", "2/3", 0.5]], "relaxed_in": "r²SCAN", "starting_structure": "a guess, made by putting other elements into another crystal's structure, and relaxing or resizing it with learned potentials"}, "values": {"sites": {"Sc": {"Vzz_1e21_V_per_m2": -2.19, "asymmetry": 0.62, "isotope": "45Sc", "quadrupole_coupling_size_MHz": 11.7, "highest_NQR_line_MHz": 2.4}, "Ru": {"Vzz_1e21_V_per_m2": 6.01, "asymmetry": 0.06, "isotope": "101Ru", "quadrupole_coupling_size_MHz": 66.9, "highest_NQR_line_MHz": 20.0}, "Al": {"Vzz_1e21_V_per_m2": -0.2, "asymmetry": 0.0, "Vzz_axis": "along c", "isotope": "27Al", "quadrupole_coupling_size_MHz": 0.705, "highest_NQR_line_MHz": 0.212}, "Ge": {"Vzz_1e21_V_per_m2": 10.5, "asymmetry": 0.0, "isotope": "73Ge", "quadrupole_coupling_size_MHz": 50.0, "highest_NQR_line_MHz": 8.33}}}, "ground_state": {"method": "r²SCAN", "program": "dft", "energy_above_hull_meV_per_atom": 0, "magnetic_order": "none"}, "notes_on_the_results": {"notes": ["By Löwdin's projections, Al's p orbital along the axis of Vzz holds 0.76 electrons, and the two across it 0.83 each on average. These counts move charge from anions to cations, so they compare only between sites with like neighbours, and to about 0.03 electron. In our tests an imbalance of under 0.2 electron followed the gradient poorly.", "At Sc, Ru and Ge, a coarser mesh of k-points may change the gradient by up to a quarter, or by 0.04 × 10²¹ V/m² where it is small."]}, "run_times": {"this_property": ["r²SCAN single point with electric field gradients (9 atoms, 3,456 k-points): 17 s on 16 vCPUs (AMD EPYC).", "r²SCAN single point with electric field gradients (9 atoms, 1,539 k-points): 25 s on 4 vCPUs (AMD EPYC).", "r²SCAN single point (9 atoms, 735 k-points): 35 s on 4 vCPUs (AMD EPYC).", "Together these used 8.5 vCPU-minutes."]}}